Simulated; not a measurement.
{"formula": "Ti2Ni4Al3", "space_group": "P-3m1", "property": "plasma frequency and Fermi velocity", "method": {"name": "r²SCAN", "program": "The DFT code and BoltzTraP2 26.3.1", "known_error": "In our tests on 28 metals, its plasma frequencies missed the measured ones by 13% in the median and were mostly too high, most of all in the magnets Fe and FeSn, at 1.7 and 2.6 times the measured."}, "notes": ["BoltzTraP2 interpolated the bands from 564 irreducible k-points. The sums over the Fermi surface are at 300 K, without spin–orbit coupling. The plasma frequency is Drude's, unscreened. All electrons are taken to have one mean free path λ, which isn't calculated. Correlations that make electrons heavier are left out."], "values": {"plasma_frequency_eV": 3.1, "rms_fermi_velocity_1e5_m_per_s": 2.82, "resistivity_times_mean_free_path_1e-16_ohm_m2": 15.7, "lowest_plasma_frequency_eV": 3.03, "highest_plasma_frequency_eV": 3.13, "resistivity_times_mean_free_path_along_best_axis_1e-16_ohm_m2": 15.2, "resistivity_times_mean_free_path_along_worst_axis_1e-16_ohm_m2": 16.9}, "structure": {"cell": {"a": 4.141, "c": 7.809}, "sites": [["Ti", "2d", "1/3", "2/3", 0.2133], ["Ni", "2c", 0, 0, 0.3462], ["Ni", "2d", "1/3", "2/3", 0.9014], ["Al", "1a", 0, 0, 0], ["Al", "2d", "1/3", "2/3", 0.5798]], "relaxed_in": "r²SCAN", "starting_structure": "a calculated one from the Alexandria database"}, "ground_state": {"method": "r²SCAN", "program": "dft", "energy_above_hull_meV_per_atom": 91, "magnetic_order": "none"}, "notes_on_the_results": {"notes": ["The plasma frequency is 3.13 eV in the ab plane and 3.03 along c, with a root mean square of 3.10. On their own k-mesh, these sums have 0.60 states per eV and atom at the Fermi level.", "The resistivity times λ is 15.2 × 10⁻¹⁶ Ω m² in the ab plane and 16.9 along c, with a harmonic mean of 15.7."]}, "run_times": {"this_property": ["r²SCAN single point with band energies (9 atoms, 450 k-points, bands at 84 k-points): 14 s on 4 vCPUs (AMD EPYC).", "r²SCAN single point with band energies, 4 runs (9 atoms, 450 k-points): from 7 s (bands at 214 k-points) to 16 s (bands at 320 k-points) on 16 vCPUs, summing to 43 s.", "BoltzTraP2, band interpolation and Boltzmann transport, 3 runs (9 atoms, 7 bands): from 6 s (84 irreducible k-points) to 8 s (564 irreducible k-points) on 4 vCPUs (AMD EPYC), summing to 20 s.", "Together these used 14 vCPU-minutes."]}}